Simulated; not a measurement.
{"formula": "Sn2SeCl2", "space_group": "R-3m", "property": "refractive index and optical absorption", "method": {"name": "r²SCAN+rVV10 by independent particles, moved to HSE06's gap, without excitons, local fields, phonons or spin–orbit coupling", "program": "dft", "known_error": "In our tests on 54 crystals with direct gaps over 1.2 eV, it missed the refractive index measured below the gap by 3% on average, while Abbe numbers were about a quarter too high, and absorption near the edge was often only half the measured."}, "notes": ["Local fields would lower the index and the absorption most for light polarised perpendicular to its layers. In our tests on four layered semiconductors, that index less the one within the layers was 0.2 to 0.6 too high, so a large birefringence may be half the real one, and a small one many times too small or of the wrong sign.", "The onsets share the error of HSE06's gap. In our tests on 150 semiconductors to which it gave 1 to 4 eV, HSE06 missed the measured gap by 0.3 eV on average, and was up to about 1 eV too narrow in ionic ones.", "The remaining notes are on the crystal's structure and ground state.", "The gap in r²SCAN+rVV10 is typically 20 to 30% too narrow, by our tests."], "caution": "Some of these results are doubtful; see the notes after them.", "values": {"refractive_index_at_long_wavelengths": 2.93, "electronic_permittivity": 8.58, "refractive_index_at_589_nm": 3.47, "refractive_index_at_589_nm_by_polarisation": {"across c": 3.55, "along c": 3.29}, "birefringence_at_long_wavelengths": 0.151, "birefringence_at_589_nm": 0.262, "abbe_number": null, "onset_of_direct_absorption_at_1_per_μm_eV": 1.97, "onset_above_band_gap_eV": 0.49, "onset_of_direct_absorption_at_10_per_μm_eV": 2.61, "direct_absorption_at_589_nm_per_μm": 1.3, "efficiency_of_an_ideal_solar_cell_0.5_μm_thick_by_direct_absorption_percent": 20.9}, "structure": {"cell": {"a": 4.228, "c": 27.593}, "sites": [["Sn", "6c", 0, 0, 0.3973], ["Se", "3a", 0, 0, 0], ["Cl", "6c", 0, 0, 0.2158]], "relaxed_in": "r²SCAN+rVV10", "starting_structure": "a calculated one from the Alexandria database"}, "ground_state": {"method": "r²SCAN+rVV10", "program": "dft", "energy_above_hull_meV_per_atom": 97, "magnetic_order": "none"}, "notes_on_the_results": {"notes": ["Every transition is moved up by 0.31 eV, which makes the least direct gap 1.48 eV, as in HSE06. That is also its band gap.", "The transition across r²SCAN+rVV10's least direct gap, at Γ, is weak: its Kane energy 2|p|²/m is 0.42 eV, as a mean over polarisations (0.00 across c and 1.3 along c). The first transition at that point whose mean Kane energy is 1 eV or more lies 1.43 eV higher.", "Direct absorption that is under 1 per μm, but can still matter in a thick piece, begins at the least direct gap of 1.48 eV.", "Some polarisation reaches 1 per μm at 1.58 eV, and at 2.15 eV all of them do, a spread of 0.57 eV. By axis, it is first reached at 2.15 eV across c and 1.58 eV along c.", "Up to 8 eV, the mean ε₂, smoothed by 0.1 eV, has a peak of 20 at 4.0 eV.", "Light of 589 nm lies above the direct gap, so the index there is the real part of a complex one, which we haven't tested and which can change fast with the wavelength. The mean index rises by 0.4202 from 656 to 486 nm, for an Abbe number of 5.9, which doesn't count, since the crystal absorbs at or near those wavelengths.", "Sunlight (AM1.5G) offers 29.7 mA/cm² above the band gap of 1.48 eV, of which a film 500 nm thick on a mirror, with no reflection at its front, absorbs 19.4. With only the radiative loss of a perfect absorber with that gap, a film's efficiency would be 20.9%.", "Spin–orbit coupling, which is left out, narrows the least direct gap by 0.06 eV, and may move the onsets by as much."]}, "run_times": {"this_property": ["HSE06 single point with band energies (5 atoms, 100 k-points, bands at 3 k-points): 17 s on 16 vCPUs (Intel Xeon).", "r²SCAN+rVV10 single point with independent-particle optics (5 atoms, 121 k-points, 55 bands, k·p interpolation between the k-points): 28 s on 4 vCPUs (Intel Xeon).", "r²SCAN+rVV10 single point with independent-particle optics (5 atoms, 121 k-points, 1 k-point for the optics, 9 empty bands): 17 s on 4 vCPUs (Intel Xeon).", "Together these used 7.5 vCPU-minutes."]}}